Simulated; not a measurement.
{"formula": "Mg6IrPd5", "space_group": "Cmmm", "property": "Bader charges", "method": {"name": "r²SCAN, with Bader's analysis of the density", "program": "our DFT code", "known_error": "In our tests on over 100 crystals, our DFT code's and VASP's mean charges of an element differed by 0.01 e in the median, and by about 0.3 e at most, in perchlorates, where our DFT code's match a calculation with all the electrons."}, "notes": ["Sites are numbered by element in the order of the structure's list, and are given only where an element's atoms differ by 0.05 e or more.", "A Bader charge is not an oxidation state: in a salt it's usually smaller, and in an alloy it also counts how the atoms share the space.", "Our own script averages the atoms' charges, and gives any maximum of the density on a bond between two like atoms of a non-metal or metalloid to those atoms.", "Electrons between the atoms, as in an electride, count as an atom's unless the density has a maximum there.", "The values leave out spin–orbit coupling."], "structure": {"cell": {"a": 4.439, "b": 13.31, "c": 6.275}, "sites": [["Mg", "4k", 0, 0, 0.2454], ["Mg", "8n", 0, 0.3355, 0.2472], ["Ir", "2b", 0.5, 0, 0], ["Pd", "2c", 0.5, 0, 0.5], ["Pd", "4i", 0, 0.1675, 0], ["Pd", "4j", 0, 0.1689, 0.5]], "relaxed_in": "r²SCAN", "starting_structure": "a calculated one from the Alexandria database"}, "values": {"mean_charges_e": {"Mg": 1.59, "Ir": -2.23, "Pd": -1.46}, "charges_of_unlike_sites_e": {"Pd1": -1.46, "Pd2": -1.43, "Pd3": -1.5}, "mean_basin_volumes_Å3": {"Mg": 5.3, "Ir": 29.1, "Pd": 24.8}}, "ground_state": {"method": "r²SCAN", "program": "our DFT code", "energy_above_hull_meV_per_atom": 0, "magnetic_order": "none"}, "run_times": {"this_property": ["Our DFT code, r²SCAN single point with Bader charges (12 atoms, 480 k-points): 42 s on 4 vCPUs (AMD EPYC)."]}}